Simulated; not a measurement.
{"formula": "Pd8Cu3Au8", "space_group": "P-1", "property": "plasma frequency and Fermi velocity", "method": {"name": "r²SCAN", "program": "The DFT code and BoltzTraP2 26.3.1", "known_error": "In our tests on 28 metals, its plasma frequencies missed the measured ones by 13% in the median and were mostly too high, most of all in the magnets Fe and FeSn, at 1.7 and 2.6 times the measured."}, "notes": ["BoltzTraP2 interpolated the bands from 8541 irreducible k-points. The sums over the Fermi surface are at 300 K, without spin–orbit coupling. The plasma frequency is Drude's, unscreened. All electrons are taken to have one mean free path λ, which isn't calculated. Correlations that make electrons heavier are left out."], "structure": {"cell": {"a": 6.151, "b": 6.308, "c": 8.47, "alpha": 107.34, "beta": 95.05, "gamma": 106.83}, "sites": [["Pd", "2i", 0.2033, 0.6874, 0.0523], ["Pd", "2i", 0.3168, 0.5246, 0.581], ["Pd", "2i", 0.36, 0.9534, 0.8462], ["Pd", "2i", 0.4796, 0.7879, 0.3643], ["Cu", "1a", 0, 0, 0], ["Cu", "2i", 0.1598, 0.2647, 0.7922], ["Au", "2i", 0.0493, 0.4248, 0.2589], ["Au", "2i", 0.108, 0.8444, 0.5268], ["Au", "2i", 0.2606, 0.0984, 0.3084], ["Au", "2i", 0.42, 0.3657, 0.0997]], "relaxed_in": "r²SCAN", "starting_structure": "a calculated one from the Alexandria database"}, "values": {"plasma_frequency_eV": 5.19, "rms_fermi_velocity_1e5_m_per_s": 6.96, "resistivity_times_mean_free_path_1e-16_ohm_m2": 13.4, "lowest_plasma_frequency_eV": 4.82, "highest_plasma_frequency_eV": 5.54, "resistivity_times_mean_free_path_along_best_axis_1e-16_ohm_m2": 12.4, "resistivity_times_mean_free_path_along_worst_axis_1e-16_ohm_m2": 14.5}, "ground_state": {"method": "r²SCAN", "program": "dft", "energy_above_hull_meV_per_atom": 32, "magnetic_order": "none"}, "notes_on_the_results": {"notes": ["The plasma frequency is 5.54 eV at 6° from [1−1−1], 5.18 at 4° from [101] and 4.82 at 9° from [110], with a root mean square of 5.19. On their own k-mesh, these sums have 0.33 states per eV and atom at the Fermi level.", "The resistivity times λ is 12.4 × 10⁻¹⁶ Ω m² at 13° from [1−1−1], 13.6 at 12° from [1−11] and 14.5 at 2° from [110], with a harmonic mean of 13.4."]}, "run_times": {"this_property": ["r²SCAN single point with band energies, 31 runs (19 atoms, 180 k-points): from 55 s (bands at 141 k-points) to 4.1 min (bands at 534 k-points) on 16 vCPUs, summing to 60 min.", "BoltzTraP2, band interpolation and Boltzmann transport, 4 runs (19 atoms): from 6 s (11 bands, 141 irreducible k-points) to 52 s (10 bands, 2,994 irreducible k-points) on 4 vCPUs (Intel Xeon), summing to 83 s.", "BoltzTraP2, band interpolation and Boltzmann transport (19 atoms, 11 bands, 8,541 irreducible k-points): 2.6 min on 32 vCPUs (Intel Xeon).", "Together these used 18 vCPU-hours."]}}